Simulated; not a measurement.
{"formula": "MnSnF6", "space_group": "P312", "property": "altermagnetism and spin splitting", "method": {"name": "r²SCAN+U (U = 1.7 eV on Mn)", "program": "dft", "known_error": "Its classing of a given order agreed with a second analysis for all 137 antiferromagnets in our tests, so it is as sure as the calculated order and structure."}, "notes": ["These values belong to the calculated collinear order, which may well not be the real one, and another order would have others.", "In the calculated order, spins are opposed in half of the Mn–Mn pairs at 4.89 Å and in 2/3 at 5.08 Å. The real crystal's pattern can be another.", "The values leave out spin–orbit coupling.", "The remaining notes are on the crystal's structure and ground state.", "In our tests on five chlorides and bromides, the gap in r²SCAN with a U was up to 1.5 eV too narrow. We have tested no fluoride, whose gap may be several eV too narrow.", "r²SCAN+U can choose the wrong magnetic order, or give one to a crystal that really has none."], "caution": "The crystal's structure or ground state is in some doubt; see the notes after the results.", "structure": {"cell": {"a": 5.081, "c": 4.893}, "sites": [["Mn", "1a", 0, 0, 0], ["Sn", "1d", "1/3", "2/3", 0.5], ["F", "6l", 0.0271, 0.3455, 0.2614]], "relaxed_in": "r²SCAN+U (U = 1.7 eV on Mn)", "starting_structure": "a calculated one from the Alexandria database"}, "values": {"is_altermagnet": false, "largest_spin_moment_within_a_sphere_μB": 4.28}, "ground_state": {"method": "r²SCAN+U", "program": "dft", "energy_above_hull_meV_per_atom": 8, "magnetic_order": "antiferromagnetic"}, "notes_on_the_results": {"notes": ["It isn't an altermagnet, since a translation takes one spin's atoms to the other's, which makes the two spins' bands the same at every k-point. None of the orders that were searched is one.", "The remaining notes are on the crystal's structure and ground state.", "The crystal lies 8 meV per atom above another structure of this formula, one from the Materials Project in space group R-3."]}}